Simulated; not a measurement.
{"formula": "Sb2TeS2", "space_group": "R-3m", "property": "spin–orbit splittings at the band edges", "method": {"name": "r²SCAN with spin–orbit coupling", "program": "dft", "known_error": "In our tests on 11 semiconductors with no atom heavier than tellurium, r²SCAN's split-off energies were typically 5% under the measured ones (in Carrier and Wei, arXiv:cond-mat/0403409), while its gaps are usually too narrow, and its spin splittings have had only one test against measurement (Sakano et al., arXiv:1205.3005)."}, "notes": ["The bands, and so the gap, were made self-consistent with spin–orbit coupling, with no atom moved.", "The crystal has an inversion, which with time reversal keeps every level twofold, so no band's spins are split.", "Coordinates of k are in the reciprocal axes of the conventional cell.", "The remaining notes are on the crystal's structure and ground state.", "Without spin–orbit coupling, a narrow gap in r²SCAN+rVV10 of a compound of Sb, Te, Hg or Tl can be too wide as well as too narrow.", "With spin–orbit coupling a gap in r²SCAN+rVV10 is usually too narrow, so it needn't be nearer the real one than the gap without."], "caution": "The crystal's structure or ground state is in some doubt; see the notes after the results.", "values": {"r²SCAN_gap_without_the_coupling_eV": 0.91, "r²SCAN_gap_with_the_coupling_eV": 0.82, "valence_top_at": "near k = (0.26, 0, 0.94)", "conduction_bottom_at": "near k = (0, 0.12, 1.21)", "valence_spin_splitting_meV": 0, "valence_spin_splitting_coefficient_α_eV_Å": 0, "conduction_spin_splitting_meV": 0, "conduction_spin_splitting_coefficient_α_eV_Å": 0}, "structure": {"cell": {"a": 4.026, "c": 28.829}, "sites": [["Sb", "6c", 0, 0, 0.4063], ["Te", "3a", 0, 0, 0], ["S", "6c", 0, 0, 0.2137]], "relaxed_in": "r²SCAN+rVV10", "starting_structure": "a calculated one from the Alexandria database"}, "ground_state": {"method": "r²SCAN+rVV10", "program": "dft", "energy_above_hull_meV_per_atom": 109, "magnetic_order": "none"}, "notes_on_the_results": {"notes": ["Without the coupling, neither edge is a threefold level that lies clear of the other bands, so no split-off energy is given.", "The remaining notes are on the crystal's structure and ground state.", "Another structure of this formula, one built by analogy with a form of Sb₂TeSe₂, in space group R3m, lies 65 meV per atom below the crystal."]}, "run_times": {"this_property": ["r²SCAN single point, 2 runs (5 atoms): 5 s (100 k-points) and 7 s (392 k-points) on 4 vCPUs (AMD EPYC).", "r²SCAN single point with band energies, 4 runs (5 atoms, 100 k-points): from 5 s (bands at 11 k-points) to 8 s (bands at 30 k-points) on 4 vCPUs (AMD EPYC), summing to 29 s.", "r²SCAN+SOC single point with band energies (5 atoms, 100 k-points, with a search for the band edges over many further k-points): 8 s on 16 vCPUs (AMD EPYC).", "Together these used 4.9 vCPU-minutes."]}}